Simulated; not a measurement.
{"step": "Rh(CH2CHCHCH2)(Cp)* → Rh(CH2CHCCH2)(Cp)* + H*", "abbreviations": {"Cp": "cyclopentadienyl, C5H5"}, "face": "Rh(111)", "about": "Part of a network of reactions for the thermal atomic layer deposition of Rh on itself. The slab was cut from the crystal at rev-vdW-DF2's lattice (a = 3.811 Å), and is 6.6 Å thick, with its lowest 50% of atoms held. In rev-vdW-DF2's tests of this slab with Cl, CO and an adatom, a finer k-mesh than the energies' moved an energy of adsorption by up to 0.01 eV (0.6%), a wider cell (where the site was the same) by 0.04 eV (2.1%), and more held layers by 0.06 eV (3.0%), where the percentages are of those energies' mean size. The clean slab has no moment in rev-vdW-DF2, but r²SCAN+rVV10 has a magnetic state that is 3 meV an atom lower, which isn't used.", "method": "Plane-wave PAW DFT in our DFT code. rev-vdW-DF2 made the structures and vibrations, from starts that learned potentials proposed, and r²SCAN+rVV10, optB88-vdW and RPBE are single points on those structures. optB88-vdW is close kin to rev-vdW-DF2, so their agreement shows little, and RPBE has no dispersion, so it binds large fragments too weakly. A star marks what is adsorbed. Each fragment is alone in its cell on a clean face, where a film that grows is crowded and rough. Energies are electronic, with no zero-point energy unless they say so. The slab is Rh100, with its lowest 50 atoms held, in a cell of 1.57 nm² by 25 Å, with a dipole correction. Its k-mesh is 2×2 shifted for structures and 3×3 for energies, which are extrapolated from a Gaussian smearing of 0.2 eV. Each energy had a search for lower electronic states. rev-vdW-DF2's also tested for a magnet, and the other methods have spin only where it found one. Wavenumbers are with the slab held still, so by the reduced mass the stretch of a bond to one of its atoms is too low, by up to about half where that atom is much the lighter. Reactants and products are each at their lowest found, and apart, from runs that aren't among those timed here. For a metal complex that any cycle doses, a whole silane, H2, O2, O3 and N2O, that is only among the forms in which it lands from the gas. Free molecules and solids were relaxed in rev-vdW-DF2 too, in cells and meshes of their own, and each method has one cutoff for them and the slab. Atoms count as bonded within 1.22 times the sum of their covalent radii plus 0.1 Å, and hollows of different stacking aren't told apart.", "search": "The learned potential PET-MAD began 18 scans and 40 guesses with the bonds half made, and refined the lowest, which it also tried at 24 other places. Another learned potential climbed from 32 copies of the lowest tops. DFT tried 4 of the lowest paths, and a lower one may exist. Moves between sites and conformers are taken to be faster than the step. One calculator jumped between all these structures, which is the likely cause of any warning on its trajectory's energy.", "known_errors": ["Against 15 barriers of small molecules on Ru, Rh, Ir and NiAl, derived from measurements (three are those of functionals that match molecular beams, one of them RPBE), the mean absolute error was 0.41 eV (46% of the mean size) in rev-vdW-DF2, 0.50 (55%) in r²SCAN+rVV10, 0.35 (39%) in optB88-vdW and 0.16 (18%) in RPBE. On average rev-vdW-DF2 put the 7 from the gas 0.56 eV (77%) too low, the 5 splittings on the surface 0.29 eV (31%) too low and the 3 recombinations 0.28 eV (22%) too high. In rev-vdW-DF2, 29 differences between them of over 0.2 eV (0.87 on average) were 58% off, and 86% had the right sign. So rev-vdW-DF2 missed our pass mark (0.2 eV and 25%, with differences under 50% off and 85% right in sign). RPBE met it. Trends between faces are barely tested. No measured case had a halogen, a precursor or a large ligand, or was on Mo or a silicide.", "In all 26 whole reactions that were checked against tabulated enthalpies (of metal halides, carbonyls and RuO₄), all four methods put the way from the gaseous precursor to the film too far uphill, by a mean 1.6 to 1.9 eV a molecule (47% to 57% of the mean size). Their spread doesn't show this error, and how it's shared among the steps is unknown.", "A random 162 steps were searched again on PET-MAD alone, about three times as hard and from another seed. In rev-vdW-DF2 its top was over 0.1 eV lower (about 14% of a typical barrier) in 24, and that much higher in 11. Only 10 of the lower ones were converged saddles that lead to the products, and those were at most 0.5 eV lower.", "As a test of the program alone, VASP made r²SCAN+rVV10 single points on the same structures for 1099 steps of smaller fragments without spin. Its barriers differed from our DFT code's by a mean 0.004 eV (0.6% of their mean size), and by at most 0.03."], "outcome": "The top is a saddle that was converged on DFT's forces, with a negative curvature along its mode. DFT relaxations from its two sides gave the structures before and after it. Those could stop at 0.05 eV/Å, so either may be a shelf and no true minimum.", "top_above_the_reactants_eV": {"rev-vdW-DF2": 0.65, "r²SCAN+rVV10": 0.6, "optB88-vdW": 0.76, "RPBE": 0.89, "range": "0.29 eV, 40% of their mean size (0.16 eV without RPBE)"}, "top_above_the_free_molecule_eV": {"rev-vdW-DF2": -2.18, "r²SCAN+rVV10": -2.69, "optB88-vdW": -2.04, "RPBE": 0.31, "range": "3.00 eV, 166% of their mean size (0.65 eV without RPBE)", "signs": "differ, but only by RPBE's"}, "reaction_energy_eV": {"rev-vdW-DF2": -0.63, "r²SCAN+rVV10": -0.63, "optB88-vdW": -0.59, "RPBE": -0.62, "range": "0.04 eV, 6% of their mean size (0.04 eV without RPBE)", "signs": "agree"}, "rates": {"about": "By transition-state theory, at kT/h over the highest in free energy of the top and the two sides, with no tunnelling, diffusion or count of equivalent paths. Where two fragments meet, a constant is per site, and is to be multiplied by both coverages. The adsorbate's atoms vibrate harmonically on a rigid slab, with imaginary modes and those under 50 cm⁻¹ raised to that, which understates the entropy of what is loosely bound.", "°C": [200, 300, 400], "forward": {"rev-vdW-DF2_zero_point_change_to_the_top_eV": -0.17, "rev-vdW-DF2_prefactor_over_the_top_at_300_°C_per_s": "1.3e+12", "log10_rate_constant_per_s": {"rev-vdW-DF2": [7.0, 7.9, 8.6], "r²SCAN+rVV10": [7.5, 8.3, 8.9], "optB88-vdW": [5.8, 6.9, 7.8], "RPBE": [4.5, 5.9, 6.8], "range": [3.0, 2.4, 2.1], "range_without_RPBE": [1.7, 1.4, 1.1]}}, "backward": {"rev-vdW-DF2_zero_point_change_to_the_top_eV": -0.06, "rev-vdW-DF2_prefactor_over_the_top_at_300_°C_per_s": "2.2e+12", "log10_rate_constant_per_s": {"rev-vdW-DF2": [-0.7, 1.6, 3.2], "r²SCAN+rVV10": [-0.3, 2.0, 3.5], "optB88-vdW": [-1.5, 1.0, 2.7], "RPBE": [-3.1, -0.4, 1.5], "range": [2.8, 2.4, 2.0], "range_without_RPBE": [1.2, 1.0, 0.8]}}, "from_the_gas": {"about": "Of an ideal gas that is trapped at every collision, and then either leaves or takes this step, on 15 sites a nm².", "collisions_per_site_and_s_at_10_Pa": [5400.0, 4900.0, 4500.0], "log10_chance_per_collision": {"rev-vdW-DF2": [0.0, 0.0, 0.0], "r²SCAN+rVV10": [0.0, 0.0, 0.0], "optB88-vdW": [0.0, 0.0, 0.0], "RPBE": [-7.1, -6.7, -6.5], "range": [7.1, 6.7, 6.5], "range_without_RPBE": [0.0, 0.0, 0.0]}}}, "in_rev-vdW-DF2": {"apart": {"Rh(CH2CHCHCH2)(Cp)*": "Rh to 3 Rh; C to 1 Rh (×5)", "Rh(CH2CHCCH2)(Cp)*": "Rh to 3 Rh; C to 1 Rh (×3); C to 2 Rh", "H*": "H to 3 Rh"}, "along_the_path": {"before": {"eV_against_the_top_on_the_structures_mesh": -0.67, "parting_C7–H8_Å": 1.1, "bonded": "Rh to 3 Rh; C to 1 Rh (×5)"}, "top": {"eV_against_the_top_on_the_structures_mesh": 0.0, "parting_C7–H8_Å": 1.49, "bonded": "Rh to 3 Rh; C to 1 Rh (×6); H to 1 Rh"}, "after": {"eV_against_the_top_on_the_structures_mesh": -0.57, "parting_C7–H8_Å": 2.62, "bonded": "Rh to 3 Rh; C to 1 Rh (×6); H to 3 Rh"}}, "at_the_top": {"bonds_to_the_slab_Å": {"Rh1–Rh(s)": [2.58, 2.71, 2.71], "C7–Rh(s)": [2.11], "H8–Rh(s)": [1.62], "C12–Rh(s)": [2.18], "C14–Rh(s)": [2.12], "C16–Rh(s)": [2.17], "C18–Rh(s)": [2.19], "C20–Rh(s)": [2.2]}, "own_bonds_Å": {"Rh1–C2": 2.21, "Rh1–C5": 2.14, "C2–C5": 1.41, "Rh1–C7": 2.12, "C5–C7": 1.46, "Rh1–C9": 2.18, "C7–C9": 1.44, "Rh1–C14": 2.49, "C12–C14": 1.49, "Rh1–H15": 1.94, "C14–H15": 1.15, "C14–C16": 1.49, "C16–C18": 1.44, "C12–C20": 1.44, "C18–C20": 1.48}, "bader_charge_e": -0.06, "bader_charges_e": {"Rh1": 0.3, "C2": -0.1, "C5": -0.05, "C7": -0.16, "C9": -0.09, "C12": -0.08, "C14": -0.14, "C16": -0.08, "C18": -0.09, "C20": -0.09}, "work_function_eV": {"clean": 5.42, "with_it": 4.35}, "d_band_centre_of_the_bonded_atoms_when_clean_eV": -1.77, "largest_move_of_a_slab_atom_Å": 0.27, "wavenumbers_cm-1": "719i 62 79 92 121 146 153 172 177 251 303 318 325 352 363 371 422 447 526 564 582 598 676 709 745 747 777 782 840 865 873 883 896 904 905 926 965 1000 1027 1033 1065 1116 1148 1187 1225 1262 1290 1323 1343 1358 1425 1459 1835 2440 2977 2997 3035 3055 3074 3077 3086 3094 3113", "structure_Å": "Rh1 0.00 0.00 2.16; C2 0.13 -1.29 3.95; H3 -0.73 -1.90 4.24; H4 0.50 -0.62 4.73; C5 0.95 -1.77 2.90; H6 0.74 -2.74 2.44; C7 1.92 -0.89 2.26; H8 3.13 -1.57 1.73; C9 2.02 0.41 2.86; H10 2.61 1.18 2.36; H11 1.98 0.51 3.95; C12 -3.43 0.84 2.20; H13 -3.63 -0.16 2.59; C14 -2.05 1.41 2.16; H15 -1.39 1.04 3.02; C16 -2.23 2.89 2.17; H17 -1.46 3.56 2.56; C18 -3.64 3.18 2.19; H19 -4.07 4.11 2.57; C20 -4.38 1.91 2.20; H21 -5.40 1.83 2.58; Rh(s) -0.18 -1.31 -0.06; Rh(s) -1.49 1.06 0.15; Rh(s) 1.18 1.11 -0.01; Rh(s) 2.51 -1.25 0.26; Rh(s) -4.22 1.06 0.18; Rh(s) -2.86 3.43 0.16"}}, "notes": ["Whatever has over nine atoms other than H is in a wider cell than the rest. Each energy is taken against its own cell's clean slab."], "notes_on_the_results": {"doubts": ["Rh(CH2CHCHCH2)(Cp)* has a ring that lies on the slab, and holds its Rh by only one carbon, so it's well on the way to splitting."]}, "run_times": ["a search for a fragment's poses with the learned potential PET-MAD (121 atoms): 1,165 s on 16 vCPUs (AMD EPYC).", "a search for a step's saddles with the learned potential PET-MAD (121 atoms): 2,481 s on 16 vCPUs (Intel Xeon).", "rev-vdW-DF2 search for a saddle and its ends in our DFT code, with the learned potential PET-MAD choosing the steps, 2 runs (121 atoms): 1,687 to 3,520 s each on 16 vCPUs (Intel Xeon).", "rev-vdW-DF2 relaxation of a slab in our DFT code (100 atoms): 59 s on 16 vCPUs (AMD EPYC).", "rev-vdW-DF2 single point on a slab in our DFT code, with a search for lower electronic states, 3 runs (100 to 121 atoms): 37 to 2,884 s each on 16 vCPUs (AMD EPYC, Intel Xeon).", "r²SCAN+rVV10 single point on a slab in our DFT code, with a search for lower electronic states, 2 runs (100 to 121 atoms): 352 to 400 s each on 16 vCPUs (AMD EPYC).", "optB88-vdW single point on a slab in our DFT code, with a search for lower electronic states, 2 runs (100 to 121 atoms): 75 to 417 s each on 16 vCPUs (AMD EPYC, Intel Xeon).", "RPBE single point on a slab in our DFT code, with a search for lower electronic states, 2 runs (100 to 121 atoms): 57 to 180 s each on 16 vCPUs (AMD EPYC, Intel Xeon).", "searches for saddles and their ends with a learned potential, and not DFT (121 atoms): 19 s on one shared H100.", "rev-vdW-DF2 force constants of an adsorbate by finite differences in our DFT code, 4 runs (121 atoms): 873 to 1,743 s each on 16 vCPUs (AMD EPYC)."]}